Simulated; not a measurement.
{"formula": "Na5AsS4Cl2", "space_group": "Amm2", "property": "spin–orbit splittings at the band edges", "method": {"name": "r²SCAN with spin–orbit coupling", "program": "dft", "known_error": "In our tests on 11 semiconductors with no atom heavier than tellurium, r²SCAN's split-off energies were typically 5% under the measured ones (in Carrier and Wei, arXiv:cond-mat/0403409), while its gaps are usually too narrow, and its spin splittings have had only one test against measurement (Sakano et al., arXiv:1205.3005)."}, "notes": ["The bands, and so the gap, were made self-consistent with spin–orbit coupling, with no atom moved.", "Coordinates of k are in the reciprocal axes of the conventional cell.", "The remaining notes are on the crystal's structure and ground state.", "The gap in r²SCAN+rVV10 is typically 20 to 30% too narrow, by our tests."], "values": {"r²SCAN_gap_without_the_coupling_eV": 2.39, "r²SCAN_gap_with_the_coupling_eV": 2.39, "valence_top_at": "zone-boundary point k = (0.5, 1, 0)", "conduction_bottom_at": "zone-boundary point k = (0, 1, 0)", "valence_spin_splitting_meV": 0, "valence_spin_splitting_coefficient_α_eV_Å": "under 0.05", "conduction_spin_splitting_meV": 0, "conduction_spin_splitting_coefficient_α_eV_Å": "under 0.05"}, "structure": {"cell": {"a": 8.071, "b": 10.726, "c": 6.689}, "sites": [["Na", "2a", 0, 0, 0], ["Na", "8f", 0.2543, 0.1957, 0.4852], ["As", "2b", 0.5, 0, 0.9718], ["S", "4c", 0.2826, 0, 0.78], ["S", "4e", 0.5, 0.1624, 0.1667], ["Cl", "4d", 0, 0.198, 0.2271]], "relaxed_in": "r²SCAN+rVV10", "starting_structure": "a calculated one, made by putting other elements into a structure from the Materials Project or the Crystallography Open Database and relaxing it with the learned potential PET-OMat"}, "ground_state": {"method": "r²SCAN+rVV10", "program": "dft", "energy_above_hull_meV_per_atom": 48, "magnetic_order": "none"}, "notes_on_the_results": {"notes": ["Without the coupling, neither edge is a threefold level that lies clear of the other bands, so no split-off energy is given.", "Spins at the valence edge: the band's two branches lie within 1 meV of each other. Near the zone-boundary point k = (0.5, 1, 0) they have no splitting that is linear in k, or one with a coefficient under 0.05 eV Å. The fit gives about 0.016, which is too small to be resolved here.", "Spins at the conduction edge: the band's two branches lie within 1 meV of each other. Near the zone-boundary point k = (0, 1, 0) they have no splitting that is linear in k, or one with a coefficient under 0.05 eV Å. The fit gives about 0.007, which is too small to be resolved here."]}, "run_times": {"this_property": ["r²SCAN single point, 2 runs (12 atoms): 13 s (45 k-points) and 16 s (144 k-points) on 4 vCPUs (Intel Xeon).", "r²SCAN single point with band energies, 2 runs (12 atoms, 45 k-points): 23 s (bands at 21 k-points) and 36 s (bands at 57 k-points) on 4 vCPUs (Intel Xeon).", "r²SCAN+SOC single point with band energies (12 atoms, 45 k-points, with a search for the band edges over many further k-points): 42 s on 16 vCPUs (Intel Xeon).", "Together these used 17 vCPU-minutes."]}}